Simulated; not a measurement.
{"reaction": "[Co(OH)₄(H₂O)₂]⁻ + e⁻ ⇌ [Co(OH)₄]²⁻ + 2 H₂O", "what": "Reduction of Co(III) with only water's ligands, at a net charge of −1, to Co(II), with no proton", "about": "An equilibrium in water at 25 °C and infinite dilution, of the sort that decides what wet etches, cleans and polishes dissolve and keep in solution. A complex here has one central atom, and is given in its lowest form found, with whatever number of bound waters that has. Ions and ligands are crossed to fill series, so many of these species would really precipitate, polymerise or react further, or form too slowly to be seen, and none of that is considered.", "series": ["Reduction of M(III) with only water's ligands, at a net charge of −1, to M(II), with no proton", "Reduction of Co(III) with only water's ligands, at a net charge of q, to Co(II), with no proton"], "method": {"solvent": "There are two models of the water, both inside a continuum. The fuller one gives each solute 12 explicit outer waters, beyond any that are bound to its centre. The other has no outer waters. The continuum has no hydrogen bonds, and hydrates small or highly charged ions too weakly, so without outer waters a reaction that neutralises charge is often too favourable by many powers of ten.", "structures": "The learned potential OrbMol-v2, with a cheap continuum and corrections from DFT, searched the number of bound waters, the donors, the protons' places, the shape and the conformation. The lowest forms were then relaxed in B3LYP-D4 by PySCF, in C-PCM water with SMD's radii, with def2-SVP on H to F, def2-TZVP on heavier atoms (less the main groups' f functions), and diffuse functions on N, chalcogens and halogens. They were ranked by their free energy in ωB97M-V, the main method, less 8 kJ/mol for each bound water, which is our estimate of its gain from outer waters. The lowest was given outer waters, as were any close second and any likely form with one or two more bound waters, which may last only among outer ones. The lowest of those was then taken, by that method and the potential's vibrations, or by DFT's own where those were in doubt. It's used in every method. The model with no outer waters uses the form from which that cluster was begun, which needn't be its own lowest. Except under its clusters, a species is described below as it is with no outer waters.", "outer_waters": "The learned potential searched about 250 arrangements of the outer waters on that form, and B3LYP-D4 relaxed the whole of the likeliest cluster in which the solute keeps its protons and ligands. Its vibrations are from one-sided differences of DFT's forces, less the potential's estimate of their anharmonic error. A solute X has the chemical potential of X(H₂O)₁₂, less that of (H₂O)₁₂ at a twelfth of the liquid's concentration. One minimum so stands for the liquid's many arrangements. Bound waters may come off as it relaxes, which leaves more than 12 outer ones, and those further ones are subtracted at water's own chemical potential. The solute's conformation isn't searched again among the waters, so it may keep an inner hydrogen bond that they would really open. A free ligand, or an ion with only water's ligands, usually has the mean of two or three independent searches. Any CCSD(T) value with outer waters is ωB97M-V's, plus what CCSD(T) changes in the reaction without them, in which each proton is for this counted as H₃O⁺ less H₂O. There is none if a species has another form among the waters.", "free_energies": "All methods share the terms for nuclear motion: a rigid rotor with B3LYP-D4's unscaled harmonic vibrations, from differences of its forces, with Grimme's free-rotor entropy for modes under about 100 cm⁻¹. Small imaginary wavenumbers, which waters' nearly free turns often give, count as real. The terms include the spin's multiplicity and the symmetry number, which for a complex and its clusters is that of its donors on the nearest ideal polyhedron, halved if it's chiral and its ligand isn't. A linear complex has the whole molecule's, if that is larger. Other forms, conformers and orbital degeneracy aren't counted. Solutes are at 1 mol/L, and water is the pure liquid.", "stand_ins": "So it searched again, with a closed-shell element standing in for the centre, for the forms and outer waters of [Co(OH)₄(H₂O)₂]⁻, and for the forms and outer waters of [Co(OH)₄]²⁻. DFT relaxed both results with the real element, and the second was taken if it was clearly lower or a new form.", "energies": "Final energies are single points by PySCF, in the def2-TZVPD basis with density fitting, in SMD's continuum of water at 25 °C, with SMD18's radii for Br and I and at least 2 Å for each metal. Elements past Kr have def2's scalar-relativistic core potentials, and there is no other relativity, no spin–orbit coupling and no counterpoise correction. The second continuum is C-PCM, with 1.2 times the van der Waals radii (1.32 Å for H, and at least 2.4 Å for metals) and no surface tensions. The values in a vacuum are on the same structures. There most ions with two or more negative charges don't bind their last electrons, which only the basis holds in. Open shells are unrestricted. Several fillings of the centre's open shell were tried where its levels lie close. ", "water": "With outer waters, a water molecule's chemical potential is the step from (H₂O)₁₂ to (H₂O)₁₃, by the means of about 16 searches of each. Without them, it's that of one molecule in the continuum, at 55.34 mol/L.", "protons": "With outer waters, the proton's chemical potential is calculated, as the step from (H₂O)₁₂ to H⁺(H₂O)₁₂. Without them it isn't calculated: its hydration free energy is −1112.5 kJ/mol, which Tissandier and colleagues derived from measurements (as given by Kelly, Cramer and Truhlar, J. Phys. Chem. B 111, 408).", "electrons": "The electron is at the standard hydrogen electrode, with H₂ gas at 1 bar calculated in the same method.", "properties": "Charges, spins and Wiberg's bond orders are of ωB97M-V's orbitals in SMD, in intrinsic atomic orbitals that are built on the free atoms' Hartree–Fock orbitals. The frontier levels are that calculation's too, where the lowest empty one is often a diffuse state, and the dipole is about the centre of mass.", "tests": "Of 464 species that were searched again with twice the starts, 13 came out over 14 kJ/mol lower with outer waters, which is 2.5 powers of ten in a constant, and 13 as much higher. The largest fall was 25 kJ/mol. Of 925 searches of outer waters on ions that had several, 1 ended over 25 kJ/mol above their middle one, or the lower of two. Such a stray is left out, but wouldn't be noticed in a complex with a ligand, which nearly always has only one. In 189 reactions with no outer waters, ωB97M-V/def2-QZVPPD was 2.9 kJ/mol from the main method on average (4.2% of their free energies' mean size). In 189 reactions with no outer waters, ωB97M-V by Psi4 was 0.9 kJ/mol from the main method on average (1.3% of their free energies' mean size).", "runs": "The runs below include those on rival forms, whose warnings needn't apply to the forms that are used."}, "results": [{"model": "with 12 outer waters", "equation": "[Co(OH)₄(H₂O)₂]⁻ + e⁻ ⇌ [Co(OH)₄]²⁻ + 2 H₂O", "known_error": "Against 76 potentials that were measured, or follow from measured constants, ωB97M-V's values with 12 outer waters were 0.20 V off on average (34% of their mean size), with a mean error of +0.12. The other methods' average misses were: PBE0-D3(BJ) 0.19, r²SCAN-D4 0.31, CCSD(T) 0.08 (on 12). Between like-charged cases that differ only in the ion or the ligand, the 104 changes were off by 35% of their measured mean size, and 96% of the 83 of 0.2 V or more had the right sign. Within one oxidation state, the 46 changes were off by 14% of their measured mean size, and 100% of the 35 of 0.2 V or more had the right sign. The check of ωB97M-V, whose marks were 0.3 V, 50% and 85%, was passed. For the 4 with this case's charges, the mean error was +0.44. For the 7 with this ion, the mean error was +0.07, with a standard deviation of 0.13. For the 47 with only water's ligands, the mean error was +0.14, with a standard deviation of 0.27.", "scatter": "Independent searches of one solute's outer waters scatter by about 6 kJ/mol, which here is a standard deviation of about 0.05 in the value.", "standard potential against the hydrogen electrode, in V": {"ωB97M-V": 0.64, "PBE0-D3(BJ)": 1.05, "r²SCAN-D4": 0.02}, "agreement": "The 3 methods agree in sign, and span 1.03, or 161% of ωB97M-V's value. They share the structures and the model of the water, whose errors aren't in that spread."}, {"model": "with no outer waters", "equation": "[Co(OH)₄(H₂O)₂]⁻ + e⁻ ⇌ [Co(OH)₄]²⁻ + 2 H₂O", "known_error": "Against 76 potentials that were measured, or follow from measured constants, ωB97M-V's values with no outer waters were 0.47 V off on average (83% of their mean size), with a mean error of +0.43. The other methods' average misses were: PBE0-D3(BJ) 0.36, r²SCAN-D4 0.27, LC-ωPBE-D3(BJ) 0.44, CCSD(T) 0.29 (on 12). Between like-charged cases that differ only in the ion or the ligand, the 104 changes were off by 29% of their measured mean size, and 99% of the 83 of 0.2 V or more had the right sign. Within one oxidation state, the 46 changes were off by 18% of their measured mean size, and 100% of the 35 of 0.2 V or more had the right sign. The check of ωB97M-V, whose marks were 0.3 V, 50% and 85%, was missed. For the 4 with this case's charges, the mean error was +0.18. For the 7 with this ion, the mean error was +0.54, with a standard deviation of 0.31. For the 47 with only water's ligands, the mean error was +0.43, with a standard deviation of 0.37.", "standard potential against the hydrogen electrode, in V": {"ωB97M-V": 0.8, "PBE0-D3(BJ)": 0.87, "r²SCAN-D4": -0.1, "LC-ωPBE-D3(BJ)": 0.77}, "agreement": "The 4 methods differ in sign, and span 0.97, or 121% of ωB97M-V's value. They share the structures and the model of the water, whose errors aren't in that spread.", "in_another_continuum": {"ωB97M-V in C-PCM": 0.57}}], "free_energy's_parts_kJ_per_mol, with H₂ as the reductant": {"ωB97M-V energy in a vacuum": 1807.3, "ωB97M-V SMD solvation": -666.9, "the protons' cited hydration": -1112.5, "B3LYP-D4 nuclear motion, with spin and symmetry": -104.9, "total with no outer waters": -77.2, "ωB97M-V change to the model with outer waters": 15.3, "total with 12 outer waters": -61.9}, "species": [{"species": "[Co(OH)₄(H₂O)₂]⁻", "spin": "singlet", "spins_tried": ["singlet", "quintet"], "coordination_number": 6, "shape": "octahedral", "opposite_each_other": ["H₂O and OH", "H₂O and OH", "OH and OH"], "bonds_to_the_centre": [{"donor": "OH", "B3LYP-D4_lengths_Å": [1.874, 1.874, 1.912, 1.912], "ωB97M-V_bond_orders": [0.52, 0.52, 0.41, 0.41]}, {"donor": "H₂O", "B3LYP-D4_lengths_Å": [2.032, 2.033], "ωB97M-V_bond_orders": [0.21, 0.21]}], "ωB97M-V_charges_e": {"Co": 1.44, "H₂O, on average": 0.11, "OH, on average": -0.67}, "most_positive_proton": {"on": "O", "ωB97M-V_charge_e": 0.425, "B3LYP-D4_bond_length_Å": 0.973}, "ωB97M-V_levels_eV": {"highest filled": -9.471, "lowest empty": 0.8}, "ωB97M-V_dipole_D": 4.7, "ωB97M-V_SMD_solvation_energy_kJ_per_mol": -356.6, "B3LYP-D4_zero_point_energy_kJ_per_mol": 269.7, "symmetry_number": 2, "searched": {"relaxations by the learned potential": 1066, "constitutions ranked by DFT": 29, "forms that DFT began to relax": 36}, "other_forms": [{"form": "[Co(OH)₄]⁻", "spin": "quintet", "shape": "tetrahedral", "donors": {"OH": 4}, "free_energy_above_it_with_no_outer_waters_kJ_per_mol": {"ωB97M-V": -40.1, "PBE0-D3(BJ)": -90.4, "r²SCAN-D4": -48.4, "LC-ωPBE-D3(BJ)": -61.4}}, {"form": "[Co(OH)₄(H₂O)]⁻", "spin": "quintet", "shape": "trigonal bipyramidal", "donors": {"OH": 4, "H₂O": 1}, "free_energy_above_it_with_no_outer_waters_kJ_per_mol": {"ωB97M-V": -23.3, "PBE0-D3(BJ)": -67.5, "r²SCAN-D4": -31.2, "LC-ωPBE-D3(BJ)": -36.1}}], "B3LYP-D4_harmonic_wavenumbers_cm⁻¹": "125 142 156 171 174 199 211 229 238 245 254 258 271 276 292 336 348 469 490 519 533 582 602 631 640 799 814 861 874 1591 1596 3704 3708 3781 3781 3789 3791 3805 3807", "B3LYP-D4_atoms_Å": "Co 0.000 0.000 0.000; O 1.471 -1.325 -0.462; O -1.364 1.168 0.536; O 1.352 1.347 0.113; O 0.366 -0.439 1.950; O -1.233 -1.462 -0.010; O -0.225 0.349 -1.828; H -1.025 -0.135 -2.079; H 1.340 1.819 -0.731; H -0.233 -1.194 2.093; H 2.266 -0.763 -0.429; H -0.982 2.054 0.450; H -2.113 -1.077 0.109; H 1.354 -1.524 -1.406; H -0.024 0.285 2.469", "forms_compared_with_outer_waters": {"about": "Each is from its own search, and as DFT left it. Their free energies are by ωB97M-V and the learned potential's vibrations, and are unsure by about 10 kJ/mol. ", "forms": [{"form": "[Co(OH)₄(H₂O)₂]⁻", "spin": "singlet", "shape": "octahedral", "donors": {"H₂O": 2, "OH": 4}, "free_energy_kJ_per_mol": 0}, {"form": "[Co(OH)₄]⁻", "spin": "quintet", "shape": "tetrahedral", "donors": {"OH": 4}, "free_energy_kJ_per_mol": 16}, {"form": "[Co(OH)₄(H₂O)]⁻", "spin": "quintet", "shape": "trigonal bipyramidal", "donors": {"OH": 4, "H₂O": 1}, "free_energy_kJ_per_mol": 19}]}, "its_clusters_with_outer_waters": [{"hydrogen_bonds_given_to_the_outer_waters": 6, "hydrogen_bonds_taken_from_them": 9, "ωB97M-V_charge_on_them_e": -0.55, "B3LYP-D4_bonds_to_the_centre_Å": {"OH": [1.886, 1.894, 1.92, 1.925], "H₂O": [2.003, 2.023]}, "ωB97M-V_chemical_potential_less_that_with_no_outer_waters_kJ_per_mol": -54.5}, {"hydrogen_bonds_given_to_the_outer_waters": 6, "hydrogen_bonds_taken_from_them": 8, "ωB97M-V_charge_on_them_e": -0.55, "B3LYP-D4_bonds_to_the_centre_Å": {"OH": [1.886, 1.891, 1.92, 1.926], "H₂O": [2.006, 2.009]}, "ωB97M-V_chemical_potential_less_that_with_no_outer_waters_kJ_per_mol": -61.4}], "the_first_cluster's_B3LYP-D4_atoms_Å": "Co 0.000 0.000 0.000; O 0.870 -1.390 -1.186; O -0.876 1.189 1.173; O 1.647 0.995 0.064; O 0.707 -1.087 1.527; O -1.584 -1.083 -0.071; O -0.540 1.022 -1.500; H -1.511 1.027 -1.502; H 1.611 1.630 -0.666; H 0.244 -1.962 1.526; H 1.856 -1.284 -1.131; H -0.493 2.078 1.067; H -2.299 -0.580 0.346; H 0.618 -1.206 -2.131; H 0.430 -0.662 2.383; O -0.334 0.294 3.589; H 0.373 0.856 3.979; H -0.613 0.764 2.747; O 0.087 4.062 1.090; H 0.123 3.964 0.110; H 0.937 3.692 1.413; O 3.438 -0.766 -0.641; H 2.869 0.009 -0.331; H 3.959 -0.423 -1.383; O 1.762 1.893 4.524; H 2.050 2.153 3.611; H 2.479 1.335 4.864; O -2.518 -1.610 -2.445; H -3.077 -2.400 -2.406; H -2.148 -1.472 -1.509; O -0.939 -3.266 1.263; H -1.331 -2.496 0.753; H -0.476 -3.778 0.566; O -3.471 1.550 0.528; H -3.518 1.385 -0.436; H -2.506 1.451 0.755; O 2.329 2.619 1.977; H 3.227 2.916 1.768; H 2.086 1.937 1.263; O 0.110 3.581 -1.646; H -0.165 2.613 -1.608; H -0.601 4.033 -2.123; O -3.608 0.909 -2.248; H -3.293 -0.009 -2.433; H -3.329 1.437 -3.011; O -0.148 -0.594 -3.551; H -0.295 0.152 -2.896; H -0.974 -1.110 -3.449; O 0.548 -4.166 -0.962; H -0.008 -4.454 -1.702; H 0.659 -3.197 -1.093"}, {"species": "[Co(OH)₄]²⁻", "spin": "quartet", "spins_tried": ["quartet"], "ωB97M-V_⟨S²⟩": 3.755, "coordination_number": 4, "shape": "tetrahedral", "bonds_to_the_centre": [{"donor": "OH", "B3LYP-D4_lengths_Å": [1.998, 1.998, 1.998, 1.998], "ωB97M-V_bond_orders": [0.28, 0.28, 0.28, 0.28]}], "ωB97M-V_charges_e": {"Co": 1.34, "OH, on average": -0.84}, "ωB97M-V_spin_on_the_centre": 2.74, "most_positive_proton": {"on": "O", "ωB97M-V_charge_e": 0.358, "B3LYP-D4_bond_length_Å": 0.968}, "ωB97M-V_levels_eV": {"highest filled": -8.036, "lowest empty": 0.945}, "ωB97M-V_dipole_D": 0.06, "ωB97M-V_SMD_solvation_energy_kJ_per_mol": -961.9, "B3LYP-D4_zero_point_energy_kJ_per_mol": 122.3, "B3LYP-D4_symmetric_stretch_of_the_bonds_to_the_centre_cm⁻¹": 429, "symmetry_number": 12, "searched": {"relaxations by the learned potential": 660, "constitutions ranked by DFT": 13, "forms that DFT began to relax": 21}, "B3LYP-D4_harmonic_wavenumbers_cm⁻¹": "49 95 104 119 122 162 171 203 209 388 403 404 429 580 589 595 606 3803 3804 3804 3804", "B3LYP-D4_atoms_Å": "Co 0.000 0.000 0.000; O 0.783 1.735 -0.607; O -1.794 -0.415 -0.776; O -0.235 0.131 1.979; O 1.244 -1.443 -0.604; H 0.883 1.766 -1.569; H -2.430 0.292 -0.601; H 0.608 0.276 2.432; H 0.968 -2.314 -0.285", "its_clusters_with_outer_waters": [{"hydrogen_bonds_given_to_the_outer_waters": 4, "hydrogen_bonds_taken_from_them": 8, "ωB97M-V_charge_on_them_e": -0.83, "B3LYP-D4_bonds_to_the_centre_Å": {"OH": [1.991, 1.995, 1.998, 1.999]}, "ωB97M-V_chemical_potential_less_that_with_no_outer_waters_kJ_per_mol": -67.9}, {"hydrogen_bonds_given_to_the_outer_waters": 3, "hydrogen_bonds_taken_from_them": 8, "ωB97M-V_charge_on_them_e": -0.84, "B3LYP-D4_bonds_to_the_centre_Å": {"OH": [1.985, 1.99, 2.004, 2.006]}, "ωB97M-V_chemical_potential_less_that_with_no_outer_waters_kJ_per_mol": -66.3}, {"hydrogen_bonds_given_to_the_outer_waters": 3, "hydrogen_bonds_taken_from_them": 8, "ωB97M-V_charge_on_them_e": -0.84, "B3LYP-D4_bonds_to_the_centre_Å": {"OH": [1.986, 1.999, 2.0, 2.001]}, "ωB97M-V_chemical_potential_less_that_with_no_outer_waters_kJ_per_mol": -69.0}], "the_first_cluster's_B3LYP-D4_atoms_Å": "Co 0.000 0.000 0.000; O 0.399 1.768 -0.844; O -1.801 -0.633 -0.592; O 0.056 0.212 1.979; O 1.297 -1.384 -0.619; H 0.287 1.661 -1.806; H -2.482 0.062 -0.523; H 0.972 0.379 2.273; H 0.876 -2.254 -0.753; O 3.341 -1.516 0.969; H 2.525 -1.511 0.356; H 3.309 -2.366 1.431; O 2.866 0.562 2.662; H 3.028 0.255 3.566; H 3.084 -0.217 2.086; O -0.661 -2.080 3.020; H 0.148 -2.603 3.115; H -0.354 -1.192 2.635; O 0.425 0.803 -3.730; H 1.269 0.440 -3.373; H -0.240 0.099 -3.543; O 3.013 1.981 -0.745; H 3.253 2.858 -1.077; H 2.000 1.961 -0.752; O -2.059 -2.884 0.730; H -2.046 -2.003 0.237; H -1.595 -2.681 1.575; O -0.101 -3.954 -0.842; H -0.846 -3.622 -0.272; H -0.497 -4.080 -1.716; O 2.737 -0.231 -2.516; H 2.999 0.565 -2.007; H 2.194 -0.748 -1.846; O -1.462 -1.165 -3.123; H -1.612 -0.979 -2.135; H -1.022 -2.027 -3.150; O -1.578 3.205 0.205; H -0.819 2.703 -0.224; H -1.526 2.947 1.155; O -3.678 1.619 -0.511; H -4.262 1.580 0.261; H -2.948 2.240 -0.247; O -1.362 2.232 2.812; H -0.821 1.422 2.516; H -2.203 1.872 3.130"}], "run_times": ["a search by a learned potential (OrbMol-v2, with a cheap continuum), with single points by B3LYP-D4 in C-PCM water in PySCF, 6 runs (3 to 15 atoms): 18 to 369 s each on 8 vCPUs (AMD EPYC).", "relaxation of the likeliest forms by B3LYP-D4 in C-PCM water, in PySCF, 6 runs (12 to 15 atoms): 196 to 544 s each on 8 vCPUs (AMD EPYC, Intel Xeon).", "a search by a learned potential (OrbMol-v2, with a cheap continuum), with single points and forces by B3LYP-D4 in C-PCM water in PySCF, 3 runs (15 atoms): 144 to 193 s each on 8 vCPUs (AMD EPYC, Intel Xeon).", "a search by a learned potential (OrbMol-v2, with a cheap continuum and a closed-shell stand-in for the centre), with single points by B3LYP-D4 in C-PCM water in PySCF, 3 runs (9 atoms): 56 to 87 s each on 8 vCPUs (AMD EPYC, Intel Xeon).", "relaxation of the likeliest forms by B3LYP-D4 in C-PCM water, in PySCF, 8 runs (3 to 9 atoms): 17 to 759 s each on 4 vCPUs (AMD EPYC, Intel Xeon).", "a search by a learned potential (OrbMol-v2, with a cheap continuum and a closed-shell stand-in for the centre), with single points and forces by B3LYP-D4 in C-PCM water in PySCF, 3 runs (15 atoms): 151 to 209 s each on 8 vCPUs (AMD EPYC, Intel Xeon).", "vibrations by B3LYP-D4 in C-PCM water, in PySCF, 4 runs (2 to 9 atoms): 5 to 298 s each on 4 vCPUs (AMD EPYC).", "def2-TZVPD single points in PySCF, in four functionals in SMD water, and in ωB97M-V also in C-PCM and a vacuum, 15 runs (2 to 15 atoms): 5 to 431 s each on 4 vCPUs (AMD EPYC, Intel Xeon).", "vibrations by B3LYP-D4 in C-PCM water, in PySCF, 2 runs (12 to 15 atoms): 151 to 265 s each on 16 vCPUs (AMD EPYC, Intel Xeon).", "a search for forms with more bound waters by a learned potential (OrbMol-v2, with a cheap continuum), with single points by B3LYP-D4 in C-PCM water in PySCF, 2 runs (15 atoms): 67 to 88 s each on 8 vCPUs (AMD EPYC, Intel Xeon).", "a search of outer waters by a learned potential (OrbMol-v2, with a cheap continuum), 9 runs (45 to 51 atoms): 466 to 1,098 s each on 32 vCPUs (AMD EPYC, Intel Xeon).", "relaxation with outer waters by B3LYP-D4 in C-PCM water, in PySCF, 18 runs (45 to 51 atoms): 702 to 3,622 s each on 16 vCPUs (AMD EPYC, Intel Xeon).", "a search of outer waters by a learned potential (OrbMol-v2, with a cheap continuum), with a closed-shell stand-in for the centre, 9 runs (45 to 51 atoms): 565 to 1,620 s each on 32 vCPUs (AMD EPYC, Intel Xeon).", "def2-TZVPD single points in PySCF, in three functionals in SMD water, 9 runs (45 to 51 atoms): 842 to 1,430 s each on 16 vCPUs (AMD EPYC, Intel Xeon).", "vibrations with outer waters by B3LYP-D4 in C-PCM water, in PySCF, 10 runs (45 to 51 atoms): 1,345 to 2,298 s each on 32 vCPUs (AMD EPYC, Intel Xeon).", "relaxation by B3LYP-D4 in C-PCM water, in PySCF (2 atoms): 17 s on 4 vCPUs (AMD EPYC)."]}